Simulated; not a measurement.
{"formula": "Ni(SO4)2", "space_group": "R3", "property": "effective masses", "method": {"name": "r²SCAN+U without spin–orbit coupling or phonons, as the bare bands' conductivity masses, averaged over each edge's carriers at 300 K", "program": "The DFT code and BoltzTraP2 26.3.1"}, "notes": ["A carrier's mass is the harmonic mean over directions.", "The distance to the next band is the least at one k-point, among the states within 0.1 eV of the edge.", "A density-of-states mass is that of one band with both spins which would hold as many carriers.", "The moments are held in their order, which a real crystal may have lost at 300 K. Another order, even of nearly the same energy, can halve or double a heavy mass.", "These masses can depend strongly on the U, and with the same U two codes differed by a quarter in one of our tests. Real carriers in such a crystal may hop as small polarons, which are left out.", "Coordinates of k are in the reciprocal axes of the conventional cell.", "The remaining notes are on the crystal's structure and ground state.", "In our tests on oxides, the gap in r²SCAN with a U missed measured ones by 0.5 eV on average, and was about as often too wide as too narrow.", "r²SCAN+U can choose the wrong magnetic order, or give one to a crystal that really has none."], "caution": "Some of these results are doubtful; see the notes after them.", "structure": {"cell": {"a": 8.414, "c": 22.317}, "sites": [["Ni", "3a", 0, 0, 0], ["Ni", "3a", 0, 0, 0.2063], ["Ni", "3a", 0, 0, 0.4924], ["S", "9b", 0.0073, 0.7102, 0.597], ["S", "9b", 0.019, 0.2945, 0.0986], ["O", "9b", 0.0077, 0.799, 0.5413], ["O", "9b", 0.0313, 0.2056, 0.4368], ["O", "9b", 0.0884, 0.2282, 0.0507], ["O", "9b", 0.1029, 0.2555, 0.7585], ["O", "9b", 0.1265, 0.47, 0.8243], ["O", "9b", 0.1589, 0.7032, 0.9273], ["O", "9b", 0.1688, 0.7451, 0.3142], ["O", "9b", 0.1917, 0.7492, 0.612]], "relaxed_in": "r²SCAN+U (U = 2.4 eV on Ni)", "starting_structure": "a calculated one from the Materials Project"}, "values": {"electron_mass_mₑ": 10, "electron_masses_by_direction_mₑ": {"in the ab plane": 10, "along c": 9.9}, "electron_density_of_states_mass_mₑ": 3.5, "effective_density_of_conduction_states_at_300_K_per_cm3": 1.6e+20, "conduction_bottom_at": "zone-boundary point k = (0, 0, 1.5)", "distance_to_the_next_conduction_band_of_its_spin_eV": 0.2, "distance_to_the_conduction_bottom_of_the_other_spin_eV": 4.16, "hole_mass_mₑ": 9.7, "hole_masses_by_direction_mₑ": {"in the ab plane": 10, "along c": 9.0}, "hole_density_of_states_mass_mₑ": 11, "effective_density_of_valence_states_at_300_K_per_cm3": 8.9e+20, "valence_top_at": "zone-boundary point k = (0, 0.5, 1)", "distance_to_the_next_valence_band_of_its_spin_eV": 0.0, "distance_to_the_valence_top_of_the_other_spin_eV": 0.07}, "ground_state": {"method": "r²SCAN+U", "program": "dft", "energy_above_hull_meV_per_atom": 167, "magnetic_order": "ferrimagnetic"}, "notes_on_the_results": {"notes": ["HSE06 puts the valence top at Γ, so the holes' masses may differ from these.", "The gap of these bands, 0.29 eV, is well under HSE06's, 1.40, but HSE06 can overstate the gaps of such compounds, so either may be the nearer.", "The real crystal may be a metal, without these band edges."], "on_the_method": {"known_error": "We have no test on magnets or on bands as narrow as its electrons' and holes', whose masses depend strongly on the functional and the U, and whose real carriers often hop as small polarons."}}, "run_times": {"this_property": ["r²SCAN+U single point with band energies, 4 runs (33 atoms, 98 k-points, spin-polarised): from 69 s (bands at 23 k-points) to 3.6 min (bands at 320 k-points) on 16 vCPUs, summing to 10 min.", "BoltzTraP2, band interpolation and Boltzmann transport (33 atoms, 19 bands, 165 irreducible k-points): 8 s on 4 vCPUs (AMD EPYC).", "Together these used 2.7 vCPU-hours."]}}